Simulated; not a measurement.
{"reaction": "TaCl4(NHEt) → TaCl4 + NHEt", "what": "Loss of NHEt from tetrachloro(ethylamido)tantalum as a radical, in the gas", "ligands": {"NHEt": "ethylamido"}, "about": "Each species is calculated as one uncharged molecule in vacuum, in its lowest form found, whatever its form in a real solid, liquid or vapour. Molecules are chosen to fill series, and some have never been made.", "series": ["Loss of X from TaCl4X as a radical, in the gas"], "method": {"program": "The DFT code, in Gaussian basis sets, with all electrons and scalar relativity (X2C).", "structures": "Shapes, conformers and spins were searched with the learned potential OrbMol-v2. The lowest few of each spin were then relaxed in PBE0-D3(BJ), which also gave the harmonic vibrations. That used x2c-TZVPPall on C and H, and the energies' basis on other atoms.", "energies": "Single points on those structures, each with a search for lower electronic states, in x2c-TZVPPall (quadruple zeta from K on) with added diffuse functions, and with no counterpoise correction. Open shells are unrestricted, and so is a singlet where that lowers it. Each species has the spin that is lowest in ωB97M-V, which is the main method. ωB97M(2) is a double hybrid. Its second-order term can fail badly for a partly filled d shell, above all in the first row.", "CCSD(T)": "On restricted Hartree–Fock orbitals, in x2c-TZVPPall, plus MP2's change on going to x2c-QZVPPall with added diffuse functions. Hf to Hg instead have cc-pwCVTZ-PP and cc-pwCVQZ-PP, with core potentials. The valence is correlated, with any shells just under it, and the rest is frozen. It isn't extrapolated to a complete basis.", "thermal_terms": "An ideal gas at 1 bar, of rigid rotors with PBE0-D3(BJ)'s unscaled harmonic vibrations. The entropy of modes under about 100 cm⁻¹ is damped by Grimme's formula. Only one conformer counts, so entropies and free energies of floppy molecules are rough. All the methods share these terms, and the spin–orbit shift.", "charges_and_bond_orders": "Intrinsic charges and spin populations come from the DFT code's own form of intrinsic atomic orbitals, and bond orders are Wiberg–Mayer indices in similar orbitals.", "spin_orbit_coupling": "Its shift is that of self-consistent two-component PBE0, in a triple-zeta basis with spin–orbit core potentials on heavy atoms. A light degenerate radical has its first-order lowering instead, and a free F, Cl or Br atom has its hydride's shift plus that lowering (an atom's from the DFT code's built-in PBE atom)."}, "check_against_measurements": "This reaction counts as unchecked, as the check had too few cases like it. On 30 measured transition metals' bond enthalpies (nearly all to F, Cl or methyl, and none of them to Zr or Hf), ωB97M-V is off by a mean of 18 kJ/mol (4.8%), and passes the marks that were set beforehand.", "check_of_the_search": "Of 139 random reactions that were searched again, with 2.5 times the effort and other random starts, 0 of 263 species and 2 of 32 saddles came out over 4 kJ/mol lower. The largest fall in a barrier was 41 kJ/mol (13%). The reaction enthalpies moved by a mean of 0.1 kJ/mol (0.04%). That leaves out 1 whose repeat hadn't ended.", "products_less_reactants": {"enthalpy_at_298_K_kJ_per_mol": {"ωB97M-V": 322.7, "PBE0-D3(BJ)": 322.6, "r²SCAN-D4": 321.0, "ωB97M(2)": 343.2, "CCSD(T)": 341.2}, "agreement": "The 5 values agree on its sign. They span 22 kJ/mol, or 7% of ωB97M-V's.", "its_parts_kJ_per_mol": {"ωB97M-V electronic energy": 338.4, "spin–orbit shift": -2.8, "PBE0-D3(BJ) zero-point energy": -14.6, "heating to 298 K": 1.7}, "PBE0-D3(BJ)_entropy_at_298_K_J_per_mol_K": 184, "ωB97M-V_Gibbs_energy_at_1_bar_kJ_per_mol": {"298 K": 268, "500 K": 230, "700 K": 192}, "D3(BJ)_dispersion's_part_of_PBE0's_value_kJ_per_mol": 17.9}, "the_broken_bond_in_PBE0-D3(BJ)": {"ligand": "NHEt", "distances_Å": {"Ta–N": 1.929}, "bond_order": 1.19, "relaxed_force_constant_N_per_m": 389, "ligand's_intrinsic_charge_e": -0.11, "ligand's_Bader_charge_e": -0.37, "electronic_energy_to_part_the_unrelaxed_fragments_kJ_per_mol": 424, "their_relaxation_afterwards_kJ_per_mol": {"the rest": -76, "the ligand": -10}}, "ceilings_on_the_rate": {"method": "A rough ceiling, as no path was searched: the equilibrium constant, times the rate at which the two products would rejoin if every collision of hard spheres 5 Å across did so, and at most kT/h. A barrier to rejoining, a change of spin or the need to line up makes the real rate lower, perhaps by powers of ten. It's the forward rate alone, in the high-pressure limit, so a small molecule at a reactor's pressure can be far slower, and a surface far faster. The rates aren't checked against measurements, and an error of 10 kJ/mol changes one 8-fold at 300 °C. The methods share their entropies, whose error can be tenfold too, and isn't in the spread.", "200 °C": {"log10_of_the_rate_per_s": {"ωB97M-V": -16.1, "PBE0-D3(BJ)": -16.1, "r²SCAN-D4": -15.9, "ωB97M(2)": -18.4, "CCSD(T)": -18.2}, "spread_across_methods_in_powers_of_ten": 2.4, "in_ωB97M-V": {"set_by": "the products' parting", "ΔH_kJ_per_mol": 321, "log10_of_the_prefactor_of_exp(−ΔH/RT)_per_s": 19.3}}, "300 °C": {"log10_of_the_rate_per_s": {"ωB97M-V": -9.9, "PBE0-D3(BJ)": -9.9, "r²SCAN-D4": -9.8, "ωB97M(2)": -11.8, "CCSD(T)": -11.6}, "spread_across_methods_in_powers_of_ten": 2.0, "in_ωB97M-V": {"set_by": "the products' parting", "ΔH_kJ_per_mol": 320, "log10_of_the_prefactor_of_exp(−ΔH/RT)_per_s": 19.2}}, "400 °C": {"log10_of_the_rate_per_s": {"ωB97M-V": -5.6, "PBE0-D3(BJ)": -5.6, "r²SCAN-D4": -5.5, "ωB97M(2)": -7.2, "CCSD(T)": -7.0}, "spread_across_methods_in_powers_of_ten": 1.7, "in_ωB97M-V": {"set_by": "the products' parting", "ΔH_kJ_per_mol": 319, "log10_of_the_prefactor_of_exp(−ΔH/RT)_per_s": 19.1}}}, "species": [{"species": "TaCl4(NHEt)", "name": "tetrachloro(ethylamido)tantalum", "formula": "C2H6Cl4NTa", "spin": "singlet", "starts_relaxed": {"by the learned potential": 32, "by DFT, until clearly higher": 2}, "in_PBE0-D3(BJ)": {"bonds_to_the_centre": [{"ligand": "Cl", "count": 2, "distances_Å": {"Ta–Cl": 2.292}, "bond_order": 0.96, "relaxed_force_constant_N_per_m": 235, "ligand's_intrinsic_charge_e": -0.31}, {"ligand": "Cl", "count": 1, "distances_Å": {"Ta–Cl": 2.317}, "bond_order": 0.94, "relaxed_force_constant_N_per_m": 217, "ligand's_intrinsic_charge_e": -0.31}, {"ligand": "Cl", "count": 1, "distances_Å": {"Ta–Cl": 2.33}, "bond_order": 0.91, "relaxed_force_constant_N_per_m": 207, "ligand's_intrinsic_charge_e": -0.34}, {"ligand": "NHEt", "count": 1, "distances_Å": {"Ta–N": 1.929}, "bond_order": 1.19, "relaxed_force_constant_N_per_m": 389, "ligand's_intrinsic_charge_e": -0.11}], "angles_degrees": {"Cl–Ta–Cl": [91, 125, 176], "Cl–Ta–N": [88, 117]}, "centre's_charge_e": {"intrinsic": 1.39, "Bader": 2.64}, "dipole_moment_D": 3.34, "highest_filled_level_eV": -8.21, "orbital_gap_eV": 4.99, "zero_point_energy_kJ_per_mol": 231.4, "entropy_at_298_K_J_per_mol_K": 474, "strongest_harmonic_infrared_bands_[cm⁻¹,km/mol]": [[361, 168], [392, 129], [540, 67], [1139, 149], [1385, 52]], "atoms_Å": "Ta 0.000 0.000 0.000; Cl -0.626 2.084 -0.721; Cl 2.221 0.656 0.096; Cl 0.082 -0.683 2.187; Cl -2.191 -0.772 -0.186; C 2.401 -2.854 -1.275; C 1.730 -1.707 -2.005; N 0.494 -1.285 -1.352; H 2.676 -2.552 -0.264; H 3.307 -3.159 -1.802; H 1.739 -3.720 -1.206; H 1.486 -1.996 -3.031; H 2.400 -0.851 -2.061; H -0.284 -1.868 -1.632"}}, {"species": "TaCl4", "name": "tantalum tetrachloride", "formula": "Cl4Ta", "spin": "doublet", "⟨S²⟩_in_ωB97M-V": 0.752, "starts_relaxed": {"by the learned potential": 16, "by DFT, until clearly higher": 5}, "in_PBE0-D3(BJ)": {"bonds_to_the_centre": [{"ligand": "Cl", "count": 4, "distances_Å": {"Ta–Cl": 2.266}, "bond_order": 1.06, "relaxed_force_constant_N_per_m": 278, "ligand's_intrinsic_charge_e": -0.29}], "angles_degrees": {"Cl–Ta–Cl": [103, 124]}, "centre's_charge_e": {"intrinsic": 1.15, "Bader": 2.23}, "centre's_intrinsic_spin_population": 0.91, "dipole_moment_D": 0.0, "highest_filled_level_eV": -5.84, "orbital_gap_eV": 2.72, "zero_point_energy_kJ_per_mol": 12.6, "entropy_at_298_K_J_per_mol_K": 382, "strongest_harmonic_infrared_bands_[cm⁻¹,km/mol]": [[107, 7], [392, 58], [406, 204]], "atoms_Å": "Ta 0.000 0.000 0.000; Cl 0.661 -1.938 -0.971; Cl 1.082 1.975 -0.246; Cl 0.254 -0.437 2.209; Cl -1.998 0.399 -0.992"}}, {"species": "NHEt", "name": "ethylaminyl radical", "formula": "C2H6N", "smiles": "CC[NH]", "spin": "doublet", "⟨S²⟩_in_ωB97M-V": 0.754}], "run_times": ["search over shapes, conformers and spins, with the learned potential OrbMol-v2, 3 runs (5 to 14 atoms): 15 to 84 s each on 4 vCPUs (AMD EPYC, Intel Xeon).", "PBE0-D3(BJ) relaxations and vibrations, in the DFT code (14 atoms): 568 s on 8 vCPUs (AMD EPYC).", "single points in four functionals, with PBE0's charges and bond orders, in the DFT code (14 atoms): 149 s on 8 vCPUs (AMD EPYC).", "PBE0-D3(BJ) relaxations and vibrations, in the DFT code, 2 runs (5 to 9 atoms): 27 to 1,761 s each on 4 vCPUs (AMD EPYC).", "single points in four functionals, with PBE0's charges and bond orders, in the DFT code, 2 runs (5 to 9 atoms): 35 to 140 s each on 4 vCPUs (AMD EPYC).", "PBE0 single points without and with spin–orbit coupling, in the DFT code (14 atoms): 24 s on 8 vCPUs (Intel Xeon).", "CCSD(T) in a triple-zeta basis, and MP2 in a quadruple-zeta one, in the DFT code (14 atoms): 268 s on 32 vCPUs (AMD EPYC).", "PBE0 single points without and with spin–orbit coupling, in the DFT code, 2 runs (5 to 9 atoms): 22 to 47 s each on 4 vCPUs (AMD EPYC).", "CCSD(T) in a triple-zeta basis, and MP2 in a quadruple-zeta one, in the DFT code (5 atoms): 214 s on 16 vCPUs (AMD EPYC).", "CCSD(T) in a triple-zeta basis, and MP2 in a quadruple-zeta one, in the DFT code (9 atoms): 43 s on 8 vCPUs (AMD EPYC).", "PBE0-D3(BJ) single points of the two unrelaxed fragments, in the DFT code (5 atoms): 27 s on 4 vCPUs (AMD EPYC)."]}